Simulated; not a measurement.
{"formula": "Y3MoC3", "space_group": "Cmcm", "property": "magnetic moments under pressure", "method": {"name": "r²SCAN, from cells of slightly less and more volume with the shape and atoms relaxed, at 0 K", "program": "dft", "known_error": "In our tests of r²SCAN on three strongly magnetic metals, the net moment's fall with pressure was within 12% of the measured one in two of them, but three times too small in YFe₂, and in 29 crystals whose d ln m/d ln V was 1 or more, another meta-GGA found no magnetic order in half, and typically differed by a factor of two in the rest."}, "caution": "The crystal's structure or ground state is in some doubt; see the notes after the results.", "values": {"log_moment_slope_with_log_volume": 2.0, "hydrostatic_bulk_modulus_GPa": 120}, "structure": {"cell": {"a": 8.82, "b": 10.583, "c": 5.161}, "sites": [["Y", "4c", 0, 0.1105, 0.25], ["Y", "8g", 0.2157, 0.3838, 0.25], ["Mo", "4c", 0, 0.6917, 0.25], ["C", "4c", 0, 0.8757, 0.25], ["C", "8g", 0.2056, 0.6198, 0.25]], "relaxed_in": "r²SCAN", "starting_structure": "a calculated one from the Alexandria database"}, "ground_state": {"method": "r²SCAN", "program": "dft", "energy_above_hull_meV_per_atom": 0, "magnetic_order": "ferromagnetic", "kind_of_order_is_decided_in_this_method": false}, "notes_on_the_results": {"notes": ["With 2% less and more volume (steps of 0.02 in ln V), and the shape and atoms relaxed, in the same magnetic order, the pressure changes by +2.49 and −2.32 GPa, which is a bulk modulus of 120 GPa. Each 1% of volume changes a by 0.24%, b by 0.43% and c by 0.33%.", "The integral of the spin density's size, which is 0.09 μB per atom, changes by −4.34% when squeezed and by +3.64% when stretched, so d ln m/d ln V is 2.00. The net moment changes by −0.021 and +0.018 μB per formula unit.", "The remaining notes are on the crystal's structure and ground state.", "The magnetic order is undecided, since a rougher run with opposed spins, which are slight within the atomic spheres, ended near or below parallel spins and wasn't followed up. DFT often gives a metal weak moments that the real one lacks, so this one's may not be real."]}, "run_times": {"this_property": ["r²SCAN relaxation in a fixed cell, 6 runs (14 atoms, 360 k-points, spin-polarised): from 28 s (2 steps) to 82 s (3 steps) on 16 vCPUs (Intel Xeon), summing to 5.2 min."]}}